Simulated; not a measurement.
{"formula": "Ba5In2Al2IrO13Cl", "space_group": "P6_3/mmc", "property": "surface energy and band edges", "of": {"face": "(1 0 -1 0)", "termination": "Ba4Al2O3Cl, with 2 O at 0.13 Å beneath it as cut"}, "method": {"name": "r²SCAN on a slab", "program": "dft", "known_error": "Magnets with a gap are untested, and on ten faces of other crystals ionisation energies were on average 0.8 eV too low in r²SCAN and 0.4 eV off in HSE06, and up to 1.7 and 1.1 too low."}, "notes": ["The slab was started in the crystal's magnetic order, and no other was tried at the face.", "The band edges are the crystal's own, and leave out the face's states in the gap.", "The moments are sizes, for each element's outermost atoms, however deep those lie. Each is within a sphere whose radius is about 0.4 of its atom's shortest bond, so a change in that bond at the face changes the value by that alone.", "The cut breaks 20.2 Ba–O (2.78 to 3.39 Å), 2.7 Al–O (1.76 Å) and 1.3 Ba–Cl (3.39 Å) bonds per nm², for the two new faces together.", "The slab's atoms weren't shaken in DFT, so any distortion that orders the orbitals at the face may have been missed. In our tests with a U on six faces whose ions have a choice of orbitals, shaking lowered two surface energies, by 12 and 23%.", "The slab is bare and stoichiometric. A learned potential (PET-OMat) chose its cut and starting positions, from which r²SCAN relaxed it, with its middle held. A reconstruction may have been missed.", "The remaining notes are on the crystal's structure and ground state.", "With spin–orbit coupling a gap in r²SCAN is usually too narrow, so it needn't be nearer the real one than the gap without.", "The magnetic orders were compared without spin–orbit coupling, which is strong on Ir, and can change which is lowest.", "r²SCAN can choose the wrong magnetic order, or give one to a crystal that really has none."], "caution": "The crystal's structure or ground state is in some doubt; see the notes after the results.", "structure": {"cell": {"a": 5.874, "c": 25.231}, "sites": [["Ba", "2b", 0, 0, 0.25], ["Ba", "4f", "1/3", "2/3", 0.0399], ["Ba", "4f", "1/3", "2/3", 0.6307], ["In", "4e", 0, 0, 0.1122], ["Al", "4f", "1/3", "2/3", 0.1817], ["Ir", "2a", 0, 0, 0], ["O", "2c", "1/3", "2/3", 0.25], ["O", "12k", 0.1548, 0.3096, 0.5474], ["O", "12k", 0.1734, 0.3468, 0.1551], ["Cl", "2d", "1/3", "2/3", 0.75]], "relaxed_in": "r²SCAN", "starting_structure": "a measured one from the Crystallography Open Database", "slab": {"atoms": 288, "thickness_A": 30.5, "surface_cell": {"a": 5.87, "b": 25.23, "gamma": 90.0}}}, "values": {"surface_energy_J_per_m2": 0.95, "ionisation_energy_eV": 4.33, "electron_affinity_eV": 3.77, "gap_at_face_eV": 0.27, "filled_surface_states_above_valence_top_eV": 0.29, "tensile_surface_stress_averaged_over_directions_N_per_m": 0.4, "outer_atoms_move_out_from_slab_middle_A": {"Al": -0.46, "O": {"least": -0.2, "greatest": 0.12}, "Ba": {"least": -0.19, "greatest": -0.09}, "Cl": 0.58}, "moment_within_spheres_of_topmost_atoms_μB": {"Ir": 0.82}, "their_moment_within_spheres_in_the_crystal_μB": {"Ir": 0.83}}, "ground_state": {"method": "r²SCAN", "program": "dft", "energy_above_hull_meV_per_atom": 0, "magnetic_order": "antiferromagnetic"}, "notes_on_the_results": {"notes": ["HSE06 wasn't run on this slab, and so gives no band edges, but it gives the crystal a gap of 1.73 eV.", "The values leave out spin–orbit coupling, which takes the crystal's gap from 0.56 to 0.32 eV, and can move both band edges.", "The remaining notes are on the crystal's structure and ground state.", "The ground state's band edges weren't searched for again with spin–orbit coupling, so its gap with that may be too wide.", "Without a U, the gap in r²SCAN of a compound with moments on an open d shell can be several times too narrow.", "By the formula's charges, its Ir has four 5d electrons, and in an octahedron spin–orbit coupling usually leaves such an ion with no moment (J = 0). So the real crystal may well have no moments on Ir, and no order of them. In our tests K₂OsBr₆ and Ba₂YIrO₆ kept their moments even with the coupling, though both are really non-magnetic (Warzanowski et al., doi:10.1103/PhysRevB.108.125120, 2023; and Hammerath et al., arXiv:1707.06027, 2017)."]}, "run_times": {"this_property": ["The learned potential PET-OMat, first guess at the structure, which DFT may not use (96 atoms): 11 s on 4 vCPUs (Intel Xeon).", "The learned potential PET-OMat, screening and relaxations of candidate slabs, 5 runs: from 20 s (at most 96 atoms) to 28 min (at most 200 atoms, 4 faces) on 16 vCPUs, summing to 52 min.", "r²SCAN relaxation in a fixed cell, 3 runs (spin-polarised, cell with vacuum): from 8.2 min (192 atoms, 3 k-points, 6 steps) to 12 min (192 atoms, 4 k-points, 11 steps) on 16 vCPUs, summing to 30 min.", "r²SCAN relaxation in a fixed cell, 3 runs (spin-polarised, cell with vacuum): from 9.3 min (288 atoms, 3 k-points, 8 steps) to 24 min (288 atoms, 4 k-points, 11 steps) on 32 vCPUs, summing to 46 min.", "r²SCAN single point, 11 runs (spin-polarised): from 74 s (96 atoms, 6 k-points, cell with vacuum) to 27 min (192 atoms, 10 k-points, cell with vacuum) on 16 vCPUs, summing to 89 min.", "r²SCAN single point, 2 runs (spin-polarised, cell with vacuum): 20 min (288 atoms, 10 k-points) and 61 min (192 atoms, 60 k-points) on 32 vCPUs (Intel Xeon).", "r²SCAN single point with band energies, 4 runs (spin-polarised): from 31 s (96 atoms, 6 k-points, bands at 1 k-point) to 32 min (288 atoms, 6 k-points, bands at 9 k-points, cell with vacuum) on 16 vCPUs, summing to 48 min.", "r²SCAN single point with band energies (288 atoms, 10 k-points, bands at 14 k-points, spin-polarised, cell with vacuum): 39 min on 32 vCPUs (Intel Xeon).", "HSE06 single point with band energies (96 atoms, 6 k-points, bands at 3 k-points, spin-polarised): 4.3 min on 32 vCPUs (AMD EPYC).", "HSE06 single point (96 atoms, 6 k-points, spin-polarised, cell with vacuum): 16 min on 16 vCPUs (Intel Xeon).", "Together these used 154 vCPU-hours.", "These runs were for 4 cuts of its faces together."]}}